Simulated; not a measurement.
{"formula": "BaPdGe3", "space_group": "I4mm", "property": "Bader charges", "method": {"name": "r²SCAN, with Bader's analysis of the density", "program": "our DFT code", "known_error": "In our tests on over 100 crystals, our DFT code's and VASP's mean charges of an element differed by 0.01 e in the median, and by about 0.3 e at most, in perchlorates, where our DFT code's match a calculation with all the electrons."}, "notes": ["Sites are numbered by element in the order of the structure's list, and are given only where an element's atoms differ by 0.05 e or more.", "A Bader charge is not an oxidation state: in a salt it's usually smaller, and in an alloy it also counts how the atoms share the space.", "Our own script averages the atoms' charges, and gives any maximum of the density on a bond between two like atoms of a non-metal or metalloid to those atoms.", "Electrons between the atoms, as in an electride, count as an atom's unless the density has a maximum there."], "structure": {"cell": {"a": 4.574, "c": 10.424}, "sites": [["Ba", "2a", 0, 0, 0], ["Pd", "2a", 0, 0, 0.353], ["Ge", "2a", 0, 0, 0.6038], ["Ge", "4b", 0, 0.5, 0.2467]], "relaxed_in": "r²SCAN", "starting_structure": "a calculated one from the Materials Project"}, "values": {"mean_charges_e": {"Ba": 1.26, "Pd": -0.68, "Ge": -0.19}, "charges_of_unlike_sites_e": {"Ge1": -0.35, "Ge2": -0.11}, "mean_basin_volumes_Å3": {"Ba": 24.8, "Pd": 21.6, "Ge": 20.9}}, "ground_state": {"method": "r²SCAN", "program": "our DFT code", "energy_above_hull_meV_per_atom": 0, "magnetic_order": "none"}, "run_times": {"this_property": ["Our DFT code, r²SCAN single point with Bader charges (5 atoms, 864 k-points): 34 s on 4 vCPUs (AMD EPYC)."]}}